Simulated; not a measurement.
{"material": "P-42₁c Pd₄S(100) on P6/mmm NbAu₂(11-20)", "family": "joints between two conductors", "design": {"substrate": "NbAu2", "film": "Pd4S", "fit": 1}, "method": "One abrupt interface between two stoichiometric slabs in vacuum, at 0 K, with the film strained to the substrate. Indices are on the axes of each space group's standard setting. Each crystal was relaxed beforehand in r²SCAN+rVV10 in VASP. The learned potential PET-MAD ranked its faces and endings, and with D3 chose the arrangement, and but for magnetic metals and some other magnets set the film's thinning and inner displacements and each slab's far face, which DFT holds as they are. r²SCAN+rVV10 in our DFT code (PAW, 480 eV, dipole correction) relaxed up to 6 Å on each side of the interface, and the same atoms of each slab alone, for up to three pairs of endings. The values are those of the pair with the highest work of separation less the cost of its two cuts, which is the potential's less what the bare slabs gain in DFT.", "check_against_measurements": {"summary": "The works were compared with published values for 30 pairs. The 6 pairs of solid elements, whose values rest on estimated surface energies, were 0.27 J/m² off (root mean square), but the 24 of a metal on a carbide, nitride or boride, mostly measured as liquid drops and then raised by 28% (the median by which the solid metals' calculated surface energies exceed their liquids' measured surface tensions), were 1.3 J/m² too high on average, and their differences hardly beat predicting none (1.15 against 1.26 J/m²). The work functions of 41 faces, nearly all of elements, were 0.31 eV off, and 0.11 eV too low on average. Works between other compounds, and the distance, are unchecked. About a fifth of the library was added after this comparison: most of its magnets, ordered alloys and semimetals, every crystal of over 24 atoms, and those with Pr, Nd or a noble gas.", "properties": {"work of separation": {"bar": "missed, with an error in a change of 1.18 J/m², against a bar of 0.45 and 1.44 for predicting no change", "least_change_taken_as_resolved": "1.45 J/m²"}, "contact potential": {"bar": "missed, with an error in a change of 0.41 eV, against a bar of 0.30 and 0.82 for predicting no change", "least_change_taken_as_resolved": "0.45 eV"}}}, "warnings": ["Nothing tests how far the two crystals would react in time, or whether this interface could be grown. Other faces, endings or oxygen contents can give very different values."], "caution": "Some of these results are doubtful; see the notes after them.", "substrate": {"formula": "NbAu2", "space_group": "P6/mmm", "lattice_lengths_A": [4.65, 4.65, 2.733], "face": "(11-20)", "cells_in_the_ending": 1, "outer_planes_before_relaxing": "NbAu₂, NbAu₂ at 2.3 Å", "on_the_relaxed_bare_face": "each element's outermost atom lies at a depth of 0.0 Å for Au and 0.3 Å for Nb", "bare_work_function_eV": 5.14}, "film": {"formula": "Pd4S", "space_group": "P-42_1c", "lattice_lengths_A": [5.136, 5.136, 5.599], "face": "(100)", "cells_in_the_ending": 1, "outer_planes_before_relaxing": "Pd, Pd₂ at 0.5 Å, Pd at 1.1 Å, S at 1.8 Å", "on_the_relaxed_bare_face": "each element's outermost atom lies at a depth of 0.0 Å for Pd and 1.2 Å for S", "note": "The lattice lengths are the unstrained crystal's, and the bare levels the strained film's.", "bare_work_function_eV": 5.0}, "fit": "3 cells of Pd₄S(100) on 4 of NbAu₂(11-20), with [001] along [0001], in 88.1 Å² and 135 atoms; the film is strained by +4.6% and −2.4% in the plane and −0.8% along its normal", "values": {"work_of_separation_J_per_m2": 3.88, "shortest_distance_across_A": 2.56, "contact_potential_eV": -0.14}, "standard_errors": {}, "definitions": {"work_of_separation_J_per_m2": "The energy to part the interface into two relaxed slabs, with the film still strained.", "shortest_distance_across_A": "The shortest distance between an atom of the substrate and one of the film.", "contact_potential_eV": "The film's work function less the substrate's, on the bare faces that join."}, "search": ["the learned potential PET-MAD, with D3's dispersion, relaxed 32 placings of 2 pairs of endings, and has a work of separation of 3.88 J/m² for this one", "NbAu₂ ends, before relaxing and in one cell of its face, in NbAu₂, NbAu₂ at 2.3 Å", "Pd₄S ends, before relaxing and in one cell of its face, in Pd, Pd₂ at 0.5 Å, Pd at 1.1 Å, S at 1.8 Å"], "other_endings": ["in the same DFT with Pd₄S ending in S, Pd at 0.8 Å, Pd₂ at 1.3 Å, Pd at 1.8 Å, which ranks 1.16 J/m² behind: contact potential +0.39 eV and work of separation 2.70 J/m², with a bare work function of 5.53 eV for Pd₄S and S–Au nearest across (its joined cell's furthest atom, of S, moved 1.24 Å; less sure, for a rearranged joined cell, the start of a reaction or of mixing and a slab that may have changed form)"], "bonding": "shortest distance across 2.56 Å (Pd–Nb, the film's atom first); contacts within 1.17 times their covalent radii and 0.7 Å of both atoms' shortest: Pd–Nb 13.6 per nm² at 2.56–2.92 Å, Pd–Au 27.3 per nm² at 2.69–2.91 Å", "structure": {"cell_A": [[5.467, 0.0, 0.0], [0.0, 16.109, 0.0], [0.0, 0.0, 38.4]], "symbols": "Nb Au Au Nb Au Au Nb Au Au Nb Au Au Nb Au Au Nb Au Au Nb Au Au Nb Au Au Nb Au Au Nb Au Au Nb Au Au Nb Au Au Nb Au Au Nb Au Au Nb Au Au Nb Au Au Nb Au Au Nb Au Au Nb Au Au Nb Au Au S Pd Pd Pd Pd S Pd Pd Pd Pd S Pd Pd Pd Pd S Pd Pd Pd Pd S Pd Pd Pd Pd S Pd Pd Pd Pd S Pd Pd Pd Pd S Pd Pd Pd Pd S Pd Pd Pd Pd S Pd Pd Pd Pd S Pd Pd Pd Pd S Pd Pd Pd Pd S Pd Pd Pd Pd S Pd Pd Pd Pd S Pd Pd Pd Pd", "substrate_atoms": 60, "positions_from_the_learned_potential_A": [[0.0, 8.06, 8.01], [1.37, 5.47, 7.68], [1.37, 2.59, 7.68], [5.46, 4.03, 10.05], [1.37, 1.36, 10.15], [1.36, 6.7, 10.15], [0.0, 8.05, 12.45], [1.37, 5.37, 12.45], [1.37, 2.68, 12.45], [5.46, 4.03, 14.77], [1.36, 1.33, 14.73], [1.36, 6.7, 14.76], [5.46, 0.09, 16.98], [1.34, 5.39, 17.12], [1.33, 2.66, 17.06], [0.0, 0.0, 8.01], [1.37, 13.52, 7.68], [1.37, 10.64, 7.68], [5.46, 12.08, 10.05], [1.37, 9.41, 10.15], [1.36, 14.75, 10.15], [0.0, 16.11, 12.45], [1.37, 13.42, 12.45], [1.37, 10.74, 12.45], [0.01, 12.08, 14.78], [1.37, 9.39, 14.76], [1.37, 14.76, 14.77], [0.01, 7.98, 16.98], [1.39, 13.47, 17.13], [1.42, 10.76, 17.08], [2.74, 8.06, 8.01], [4.1, 5.47, 7.68], [4.1, 2.59, 7.68], [2.73, 4.03, 10.05], [4.1, 1.36, 10.15], [4.1, 6.7, 10.15], [2.73, 8.05, 12.45], [4.1, 5.37, 12.45], [4.1, 2.68, 12.45], [2.72, 4.03, 14.77], [4.09, 1.33, 14.73], [4.09, 6.69, 14.76], [2.72, 0.05, 17.07], [4.07, 5.42, 17.15], [4.04, 2.65, 17.05], [2.74, 0.0, 8.01], [4.1, 13.52, 7.68], [4.1, 10.64, 7.68], [2.73, 12.08, 10.05], [4.1, 9.41, 10.15], [4.1, 14.75, 10.15], [2.73, 16.11, 12.45], [4.1, 13.42, 12.45], [4.1, 10.74, 12.45], [2.74, 12.08, 14.77], [4.11, 9.38, 14.76], [4.1, 14.76, 14.77], [2.74, 8.04, 17.06], [4.09, 13.44, 17.1], [4.12, 10.72, 17.1], [4.89, 15.67, 30.72], [1.2, 0.68, 29.72], [3.96, 1.37, 29.59], [3.17, 14.81, 29.4], [0.41, 14.12, 29.28], [2.2, 12.98, 28.35], [5.32, 0.15, 27.49], [2.56, 0.24, 27.06], [3.97, 13.58, 26.86], [1.16, 13.83, 26.51], [4.34, 15.54, 25.6], [0.77, 0.84, 24.97], [3.51, 1.3, 24.54], [2.52, 14.72, 24.35], [5.3, 14.2, 24.1], [1.67, 12.81, 23.23], [5.32, 0.75, 22.36], [2.54, 0.42, 21.86], [3.53, 13.56, 21.92], [0.86, 14.21, 21.56], [4.34, 15.43, 20.93], [1.36, 1.11, 19.29], [4.1, 1.12, 19.33], [2.71, 14.68, 19.35], [0.01, 14.68, 19.09], [4.89, 4.93, 30.72], [1.2, 6.05, 29.72], [3.96, 6.74, 29.59], [3.17, 4.07, 29.4], [0.41, 3.38, 29.28], [2.2, 2.24, 28.35], [5.32, 5.52, 27.49], [2.56, 5.61, 27.06], [3.97, 2.84, 26.86], [1.16, 3.09, 26.51], [4.34, 4.8, 25.6], [0.77, 6.21, 24.97], [3.51, 6.67, 24.54], [2.52, 3.98, 24.35], [5.3, 3.46, 24.02], [1.68, 2.08, 23.27], [5.19, 5.84, 22.4], [2.34, 5.65, 21.76], [3.85, 3.03, 21.62], [1.12, 3.15, 21.39], [4.18, 5.02, 20.55], [1.45, 7.03, 19.26], [4.18, 7.1, 19.34], [2.61, 4.02, 19.21], [5.41, 3.79, 19.13], [4.89, 10.3, 30.72], [1.2, 11.42, 29.72], [3.96, 12.11, 29.59], [3.17, 9.44, 29.4], [0.41, 8.75, 29.28], [2.2, 7.61, 28.35], [5.32, 10.89, 27.49], [2.56, 10.98, 27.06], [3.97, 8.21, 26.86], [1.16, 8.46, 26.51], [4.34, 10.17, 25.6], [0.77, 11.58, 24.97], [3.51, 12.04, 24.54], [2.52, 9.35, 24.35], [5.31, 8.85, 24.06], [1.65, 7.4, 23.22], [5.37, 11.51, 22.32], [2.51, 10.92, 21.97], [3.52, 8.15, 21.88], [0.78, 8.6, 21.48], [4.35, 10.08, 20.93], [1.43, 12.13, 19.58], [4.18, 12.09, 19.6], [2.74, 9.55, 19.35], [0.12, 9.55, 19.09]], "relaxed_positions_A": [[0.0, 8.06, 8.01], [1.37, 5.47, 7.68], [1.37, 2.59, 7.68], [5.46, 4.03, 10.05], [1.37, 1.36, 10.15], [1.36, 6.7, 10.15], [0.0, 8.05, 12.45], [1.37, 5.37, 12.45], [1.37, 2.68, 12.45], [5.46, 4.03, 14.78], [1.37, 1.33, 14.74], [1.38, 6.71, 14.76], [5.49, 0.07, 17.02], [1.35, 5.39, 17.11], [1.35, 2.65, 17.07], [0.0, 0.0, 8.01], [1.37, 13.52, 7.68], [1.37, 10.64, 7.68], [5.46, 12.08, 10.05], [1.37, 9.41, 10.15], [1.36, 14.75, 10.15], [0.0, 16.11, 12.45], [1.37, 13.42, 12.45], [1.37, 10.74, 12.45], [0.02, 12.09, 14.8], [1.38, 9.4, 14.76], [1.37, 14.76, 14.77], [0.03, 8.0, 17.02], [1.38, 13.47, 17.14], [1.42, 10.74, 17.1], [2.74, 8.06, 8.01], [4.1, 5.47, 7.68], [4.1, 2.59, 7.68], [2.73, 4.03, 10.05], [4.1, 1.36, 10.15], [4.1, 6.7, 10.15], [2.73, 8.05, 12.45], [4.1, 5.37, 12.45], [4.1, 2.68, 12.45], [2.73, 4.02, 14.78], [4.1, 1.34, 14.75], [4.1, 6.7, 14.76], [2.71, 0.03, 17.1], [4.08, 5.42, 17.14], [4.06, 2.64, 17.09], [2.74, 0.0, 8.01], [4.1, 13.52, 7.68], [4.1, 10.64, 7.68], [2.73, 12.08, 10.05], [4.1, 9.41, 10.15], [4.1, 14.75, 10.15], [2.73, 16.11, 12.45], [4.1, 13.42, 12.45], [4.1, 10.74, 12.45], [2.74, 12.09, 14.79], [4.11, 9.39, 14.76], [4.11, 14.76, 14.77], [2.73, 8.04, 17.1], [4.09, 13.45, 17.12], [4.13, 10.72, 17.1], [4.87, 15.68, 30.75], [1.18, 0.69, 29.75], [3.94, 1.38, 29.62], [3.15, 14.81, 29.43], [0.39, 14.13, 29.3], [2.18, 12.99, 28.37], [5.3, 0.15, 27.52], [2.54, 0.25, 27.09], [3.95, 13.58, 26.89], [1.13, 13.84, 26.54], [4.32, 15.55, 25.63], [0.75, 0.85, 25.0], [3.48, 1.31, 24.57], [2.49, 14.73, 24.38], [5.26, 14.21, 24.1], [1.67, 12.8, 23.25], [5.27, 0.77, 22.41], [2.48, 0.39, 21.88], [3.52, 13.54, 21.9], [0.83, 14.18, 21.57], [4.32, 15.45, 20.95], [1.43, 1.13, 19.31], [4.17, 1.15, 19.37], [2.72, 14.7, 19.33], [0.02, 14.71, 19.11], [4.87, 4.94, 30.75], [1.18, 6.06, 29.75], [3.94, 6.75, 29.62], [3.15, 4.07, 29.43], [0.39, 3.39, 29.3], [2.18, 2.25, 28.37], [5.3, 5.52, 27.52], [2.54, 5.62, 27.09], [3.95, 2.84, 26.89], [1.13, 3.1, 26.54], [4.32, 4.81, 25.63], [0.75, 6.22, 25.0], [3.48, 6.68, 24.57], [2.49, 3.99, 24.38], [5.25, 3.47, 24.02], [1.66, 2.09, 23.29], [5.18, 5.9, 22.4], [2.35, 5.61, 21.87], [3.8, 3.0, 21.64], [1.08, 3.18, 21.4], [4.17, 5.02, 20.59], [1.45, 6.98, 19.31], [4.19, 7.06, 19.4], [2.63, 4.01, 19.21], [5.44, 3.89, 19.12], [4.87, 10.31, 30.75], [1.18, 11.43, 29.75], [3.94, 12.12, 29.62], [3.15, 9.44, 29.43], [0.39, 8.76, 29.3], [2.18, 7.62, 28.37], [5.3, 10.89, 27.52], [2.54, 10.99, 27.09], [3.95, 8.21, 26.89], [1.13, 8.47, 26.54], [4.32, 10.18, 25.63], [0.75, 11.59, 25.0], [3.48, 12.05, 24.57], [2.49, 9.36, 24.38], [5.28, 8.86, 24.08], [1.64, 7.4, 23.24], [5.3, 11.49, 22.38], [2.47, 10.91, 21.99], [3.52, 8.15, 21.91], [0.78, 8.64, 21.51], [4.33, 10.07, 20.94], [1.5, 12.13, 19.59], [4.24, 12.09, 19.58], [2.73, 9.52, 19.32], [0.11, 9.5, 19.09]], "largest_force_eV_per_A": 0.029}, "notes_on_the_results": {"warnings": ["In the joined cell, through much of the slab of Pd₄S, some distances between neighbours have changed by about 0.4 Å beyond any strain, so it may no longer have the structure that is named."]}, "run_times": ["structure search with the learned potential PET-MAD and D3 (135 atoms): 279 s on 16 vCPUs (Intel Xeon).", "r²SCAN+rVV10 relaxation of a slab in our DFT code, 5 runs (60 to 135 atoms): 102 to 910 s each on 16 vCPUs (AMD EPYC, Intel Xeon).", "r²SCAN+rVV10 single point of a slab in our DFT code, 5 runs (60 to 135 atoms): 65 to 413 s each on 16 vCPUs (AMD EPYC, Intel Xeon)."]}